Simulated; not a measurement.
{"film": "amorphous In–Ga–Zn oxide (In:Ga:Zn = 1:3:2)", "defect": "an oxygen vacancy", "method": "Plane-wave PAW DFT in VASP 6.6.1, with the potentials In_d, Ga_d_GW, Zn, O and H, at 450 eV, in a periodic amorphous cell of about 72 metal atoms, made self-consistent at the one k-point (¼, ¼, ¼). Each run begins with a rough one in PBEsol, which in a charged cell gives a BRMIX warning, as it starts from neutral atoms. Every run is a single point at a structure that r²SCAN relaxed in our DFT code, in a cell that a learned potential had quenched. A defect's structure is a minimum from a search about one site. It needn't be the lowest there, nor its charge the stable one. The cell has one defect for about 100 O, and a uniform background cancels any charge. Its O are matched to the perfect film's by the least movement, which also names any vacant site, and a distance from the defect is from the nearest of that site and its H. The O K edge is the absorption of X-rays by one O's 1s electron, in the dipole approximation, as the mean of three polarisations. The cell is made self-consistent, without spin, with a whole 1s electron or half of one taken from that O and from the cell, in the meta-GGA r²SCAN or LAK. With that density held, the empty levels are found at four special k-points. A line's energy is its level, plus the cost in total energy of the whole hole in the same functional, plus one constant for each method, which puts crystalline ZnO's highest peak at 537.6 eV, the median of seven published spectra, which span 1.1 eV. Lines are Gaussians, 1 eV wide at half height, and there are no vibrations or excitations of a second electron. Everything is for 528 to 548 eV. The edge is where the cross-section first reaches 0.25 Mb, the mean energy is weighted by it, and a peak is a maximum that stands out by 3% of the highest. An initial-state shift is the depth of r²SCAN's 1s level with no hole, less the mean in the perfect cell. For that, the levels of the half of the atoms that lie furthest from the defect are aligned with the perfect cell's. The O is the hydroxyl's, or at a vacancy the one within 4 Å whose level the vacancy changes most, up or down. It's compared with the O at the same site of the perfect film. A film's spectrum would be the mean over all its O. In, Ga and Zn count as bonded to O within 2.65, 2.35 and 2.5 Å, and to H within 2.45, 2.2 and 2.25, and H to O within 1.3.", "film's_making": "The film is modelled by 8 cubic, periodic and stoichiometric cells of 168 atoms, with no surface and no hydrogen of their own. A learned potential cooled each from a melt, at 10 K/ps from 1,900 to 700 K, at no pressure. r²SCAN relaxed the cells to zero pressure, though a cube keeps a shear stress of about 1 GPa, and aged them: it put a vacancy (neutral, and +2) or a proton at each O, or a hydride beside each metal atom, relaxed, undid that and relaxed again, and kept any form that was over 0.04 eV lower with no O–O or metal–metal bond. A wider search can still find lower ones. A sputtered or ALD film isn't made so, and its structure may differ.", "known_errors": "At three sites in r²SCAN with a whole hole, a 3×3×3 mesh in place of the four k-points changed the cross-section by 1% on average, and moved the edge and peaks by at most 0.1 eV, though a faint peak can come or go. No larger cell was tried, and no second code has repeated a spectrum.", "lab_check": "Six measured peaks of crystalline β-Ga₂O₃, In₂O₃ and Mg(OH)₂ were compared with our nearest ones. On the scale that we had fixed beforehand, from the highest peaks of ZnO and MgO, r²SCAN's with a whole hole were 1.0 eV off on average, or 30% of the peaks' spacing, which misses our bar of 15%. That matched different peaks of MgO, so after seeing the spectra we set the scale here on ZnO alone. On it the miss is 0.5 eV (15%) with a whole hole in either functional, which is no fresh test. Half a hole does as well on the oxides, but gives no separate first peak in the hydroxide. The heights weren't checked, and we found no measured spectrum of a film like these or of a defect.", "series": "O K edges: oxygen vacancies in amorphous In–Ga–Zn oxide (In:Ga:Zn = 1:3:2)", "cell": {"name": "cell 2, site 142", "atoms_with_no_defect": "In12 Ga36 Zn24 O96", "side_Å": 12.81, "film's_density_g/cm³": 5.48}, "charge": "0", "metals_about_the_vacant_site_in_the_perfect_film": "InGa2", "atoms_within_4_Å_of_the_defect_or_described_below,_by_their_numbers_in_this_cell,_xyz_in_Å": "the vacant site: 0.00 0.00 0.00; Ga 22: 1.40 0.39 0.50; Ga 42: -0.77 -0.61 1.26; O 75: -2.28 -1.07 0.23; O 155: 2.48 -0.68 -0.55; In 11: -0.37 -0.16 -2.66; O 98: -1.29 0.67 2.58; O 81: 1.89 0.59 2.31; O 143: 2.47 1.83 -0.19; O 136: 0.70 1.63 -2.65; O 109: -2.23 0.96 -2.09; O 79: -0.61 -2.15 2.30; O 105: 0.26 3.22 0.41; Zn 67: -1.84 -2.49 -1.19; O 89: 1.25 -1.48 -2.86; In 1: -3.44 0.67 -0.28; In 8: -1.18 2.74 1.86; O 141: -0.32 -3.60 -0.38; O 90: 1.96 -2.93 1.19; Zn 68: 1.80 2.88 -1.61; Ga 12: 2.98 -2.36 -0.24; Ga 16: 0.22 -3.55 1.46; O 159: -2.96 2.34 0.95; O 128: -1.86 -1.63 -3.04; Zn 70: 1.91 2.96 1.76", "O": "atom 98", "is": "the most changed O within 4 Å", "neighbours_(and_how_many_O_each_metal_has)": "Ga at 1.90 Å (3 O), Ga at 1.91 Å (4 O), Zn at 2.17 Å (5 O), In at 2.19 Å (5 O)", "from_the_defect_Å": 2.96, "in_the_perfect_film": "Ga at 1.86 Å (4 O), Ga at 1.94 Å (4 O), Zn at 2.17 Å (5 O), In at 2.20 Å (5 O)", "moved_from_there_Å": 0.03, "initial-state_shift_in_r²SCAN_eV": 0.4, "of_which_the_change_from_the_perfect_film_eV": -0.26, "absorption_in_the_perfect_film": {"cross-section_in_Mb_at_every_0.5_eV_from_528_eV": {"r²SCAN, whole hole": "0.00 0.00 0.00 0.00 0.00 0.00 0.00 0.01 0.04 0.12 0.29 0.53 0.86 1.14 1.07 0.99 1.02 0.99 0.97 1.06 1.07 0.96 0.82 0.71 0.59 0.50 0.47 0.46 0.43 0.43 0.42 0.36 0.32 0.32 0.32 0.32 0.31 0.30 0.30 0.30 0.29", "r²SCAN, half a hole": "0.00 0.00 0.00 0.00 0.00 0.00 0.01 0.03 0.08 0.17 0.29 0.44 0.66 0.87 0.95 1.01 1.00 0.91 1.03 1.26 1.37 1.29 1.18 1.02 0.83 0.71 0.65 0.60 0.59 0.60 0.54 0.47 0.43 0.42 0.41 0.39 0.37 0.36 0.36 0.34 0.32", "LAK, whole hole": "0.00 0.00 0.00 0.00 0.00 0.00 0.00 0.01 0.05 0.14 0.31 0.55 0.87 1.09 1.02 0.95 0.96 0.94 0.97 1.05 1.01 0.88 0.76 0.70 0.59 0.49 0.46 0.44 0.42 0.42 0.41 0.35 0.32 0.31 0.32 0.32 0.31 0.30 0.29 0.29 0.29"}, "peaks_in_eV_(and_Mb)": {"r²SCAN, whole hole": "534.6 (1.15), 536.1 (1.03), 537.7 (1.09)", "r²SCAN, half a hole": "535.7 (1.02), 538.0 (1.37)", "LAK, whole hole": "534.6 (1.10), 537.6 (1.05)"}, "edge_eV": {"r²SCAN, whole hole": 532.9, "r²SCAN, half a hole": 532.86, "LAK, whole hole": 532.84}, "mean_energy_eV": {"r²SCAN, whole hole": 538.71, "r²SCAN, half a hole": 539.16, "LAK, whole hole": 538.71}}, "absorption_with_the_defect": {"cross-section_in_Mb_at_every_0.5_eV_from_528_eV": {"r²SCAN, whole hole": "0.00 0.00 0.00 0.00 0.00 0.00 0.01 0.03 0.11 0.25 0.39 0.55 0.76 0.95 0.99 0.99 0.97 0.91 1.02 1.17 1.08 0.83 0.72 0.68 0.60 0.54 0.50 0.46 0.45 0.45 0.39 0.34 0.32 0.30 0.33 0.36 0.35 0.33 0.33 0.33 0.31", "r²SCAN, half a hole": "0.00 0.00 0.00 0.00 0.00 0.01 0.03 0.08 0.17 0.29 0.40 0.49 0.64 0.79 0.90 0.98 0.90 0.89 1.12 1.36 1.30 1.11 1.04 0.98 0.85 0.74 0.65 0.61 0.63 0.57 0.49 0.43 0.39 0.40 0.43 0.42 0.39 0.39 0.40 0.37 0.34", "LAK, whole hole": "0.00 0.00 0.00 0.00 0.00 0.00 0.01 0.04 0.13 0.26 0.40 0.55 0.76 0.90 0.93 0.94 0.93 0.92 1.03 1.10 0.98 0.76 0.69 0.68 0.60 0.53 0.48 0.44 0.44 0.43 0.37 0.33 0.31 0.30 0.33 0.35 0.34 0.33 0.33 0.33 0.30"}, "peaks_in_eV_(and_Mb)": {"r²SCAN, whole hole": "534.9 (0.99), 537.6 (1.18), 545.6 (0.36)", "r²SCAN, half a hole": "535.5 (0.98), 537.6 (1.38), 545.1 (0.43)", "LAK, whole hole": "537.5 (1.10), 545.5 (0.35)"}, "edge_eV": {"r²SCAN, whole hole": 532.52, "r²SCAN, half a hole": 532.34, "LAK, whole hole": 532.47}, "mean_energy_eV": {"r²SCAN, whole hole": 538.75, "r²SCAN, half a hole": 539.11, "LAK, whole hole": 538.75}}, "change_from_the_perfect_film_eV": {"edge": {"r²SCAN, whole hole": -0.39, "r²SCAN, half a hole": -0.51, "LAK, whole hole": -0.38}, "mean energy": {"r²SCAN, whole hole": 0.04, "r²SCAN, half a hole": -0.05, "LAK, whole hole": 0.04}}, "run_times": ["r²SCAN ground state, with core levels and field gradients, in VASP, 2 runs (167 to 168 atoms): 509 to 660 s each on 16 vCPUs (AMD EPYC).", "r²SCAN single point with a core hole, and its absorption at that density, in VASP, 2 runs (167 to 168 atoms): 1,995 to 2,237 s each on 16 vCPUs (AMD EPYC, Intel Xeon).", "r²SCAN single point with half a core hole, and its absorption at that density, in VASP, 2 runs (167 to 168 atoms): 1,783 to 2,438 s each on 16 vCPUs (AMD EPYC, Intel Xeon).", "LAK single point with a core hole, and its absorption at that density, in VASP, 2 runs (167 to 168 atoms): 1,959 to 2,132 s each on 16 vCPUs (Intel Xeon).", "LAK ground state, with core levels and field gradients, in VASP, 2 runs (167 to 168 atoms): 594 to 717 s each on 16 vCPUs (Intel Xeon)."]}